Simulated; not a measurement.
{"formula": "GeS", "space_group": "Pnma", "property": "a calculation that gave no result", "of": {"calculation": "a search for hops corrected by DFT", "settings": {"ion": "Ge", "by": "interstitial", "directions": 1}}, "method": {"name": "a search for hops corrected by DFT, for the crystal as relaxed in r²SCAN+rVV10", "program": "UPET 0.3.1, and the DFT code"}, "notes": ["The remaining notes are on the crystal's structure and ground state.", "The gap in r²SCAN+rVV10 is typically 20 to 30% too narrow, by our tests."], "structure": {"cell": {"a": 10.573, "b": 3.605, "c": 4.424}, "sites": [["Ge", "4c", 0.1244, 0.25, 0.1302], ["S", "4c", 0.3476, 0.25, 0.9902]], "relaxed_in": "r²SCAN+rVV10", "starting_structure": "a measured one from the Crystallography Open Database"}, "ground_state": {"method": "r²SCAN+rVV10", "program": "dft", "energy_above_hull_meV_per_atom": 20, "magnetic_order": "none"}, "notes_on_the_results": {"notes": ["No barrier is given for interstitial Ge, since one candidate hop's saddle wasn't reached or wasn't sought, and the learned potential's rough energy halfway along it leaves open that this hop gives a lower path. The search ran in the learned potential PET-MAD, in a supercell of 64 atoms that repeats every 11.4 Å, with the crystal's lattice held. The interstitial is made by adding Ge²⁺, against a uniform background charge. Ge has covalent bonds here, so a real interstitial may take a lower charge. As the potential relaxes it in this supercell, without DFT, the interstitial can rest in several forms. Form A is a pair of Ge atoms 2.48 Å apart that share one Ge site. Form B, which is 0.19 eV higher, is at (0.03, 0.25, 0.76), with 3 S at 2.57 to 2.77 Å and 3 Ge at 2.46 to 2.66 Å. Form C, which is 0.23 eV higher, is a pair of Ge atoms 2.63 Å apart that share one Ge site. Form D, which is 0.25 eV higher, is spread out, with 4 Ge atoms off their sites in place of 3, whose sites span 3.90 Å. In r²SCAN+rVV10, form B is the lowest, and form D is 0.06 eV higher, form A is 0.31 eV higher and form C is 0.36 eV higher. Energies are counted from the interstitial's lowest form, and the potential's values, in the same supercell, are in brackets. Those, and the lengths of the hops, come from structures that the potential relaxed and DFT didn't. The interstitial's hop calculated in r²SCAN+rVV10 is one from form A to form A, in which 3 atoms move together, by 1.72, 1.33 and 1.20 Å, with its saddle at 0.33 eV (0.24). The potential's own energies, on structures that it relaxed and DFT didn't, give 0.24 eV in this supercell. Taken as they stand, DFT's give a path along b at 0.33 eV. That figure fails a check, so it may be far off, and doesn't count as a value. The potential's own figures are also in doubt, since the interstitial's forms shift against each other by 0.42 eV between supercells of 64 and 320 atoms. Within one search, any second potential only recalculates the energies, with no atom moved, and its figures aren't given here."]}, "run_times": {"this_calculation": ["The learned potential PET-MAD, relaxations and nudged elastic bands for an interstitial's hops (65 atoms, at least 14 paths, minima and saddles relaxed again with 321 atoms): 49 min on 16 vCPUs (Intel Xeon).", "The learned potential PET-MAD, finite-difference Hessian to precondition DFT's steps, 5 runs (65 atoms): 36 to 58 s each on 4 vCPUs, summing to 4.4 min.", "r²SCAN+rVV10 single point, 21 runs (65 atoms, 1 k-point, charged cell): 14 to 27 s each on 4 vCPUs (AMD EPYC), summing to 7.4 min.", "Together these used 14 vCPU-hours."]}}